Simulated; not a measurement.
{"formula": "Hf3WFe8", "space_group": "R3m", "property": "magnetic moments under pressure", "method": {"name": "r²SCAN, from cells of slightly less and more volume with the shape and atoms relaxed, at 0 K", "program": "dft", "known_error": "In our tests of r²SCAN on three strongly magnetic metals, the net moment's fall with pressure was within 12% of the measured one in two of them, but three times too small in YFe₂, and in 29 crystals whose d ln m/d ln V was 1 or more, another meta-GGA found no magnetic order in half, and typically differed by a factor of two in the rest."}, "notes": ["The values leave out spin–orbit coupling.", "The remaining notes are on the crystal's structure and ground state.", "r²SCAN puts the magnetic metals Cr, Fe and Co too low in energy beside many of their compounds, so one that has been made can seem unstable, most of all where that element is among its competing phases.", "r²SCAN can give a metal moments that are too large, or that the real one lacks, and can choose the wrong order."], "values": {"log_moment_slope_with_log_volume": 1.16, "hydrostatic_bulk_modulus_GPa": 169}, "structure": {"cell": {"a": 4.919, "c": 24.125}, "sites": [["Hf", "3a", 0, 0, 0], ["Hf", "3a", 0, 0, 0.1269], ["Hf", "3a", 0, 0, 0.5052], ["W", "3a", 0, 0, 0.6289], ["Fe", "3a", 0, 0, 0.3143], ["Fe", "3a", 0, 0, 0.8151], ["Fe", "9b", 0.1671, 0.8329, 0.3974], ["Fe", "9b", 0.1671, 0.8329, 0.8988]], "relaxed_in": "r²SCAN", "starting_structure": "a calculated one from the Alexandria database"}, "ground_state": {"method": "r²SCAN", "program": "dft", "energy_above_hull_meV_per_atom": 72, "magnetic_order": "ferrimagnetic"}, "notes_on_the_results": {"notes": ["With 2% less and more volume (steps of 0.02 in ln V), and the shape and atoms relaxed, in the same magnetic order, the pressure changes by +3.52 and −3.23 GPa, which is a bulk modulus of 169 GPa. Each 1% of volume changes a by 0.33% and c by 0.34%.", "The integral of the spin density's size, which is 1.97 μB per atom, changes by −2.35% when squeezed and by +2.29% when stretched, so d ln m/d ln V is 1.16. The net moment changes by −0.238 and +0.237 μB per formula unit."]}, "run_times": {"this_property": ["r²SCAN relaxation in a fixed cell, 5 runs (12 atoms, 500 k-points, spin-polarised): from 23 s (2 steps) to 98 s (3 steps) on 16 vCPUs, summing to 4.7 min."]}}